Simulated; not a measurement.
{"formula": "YPd2Bi", "space_group": "Fm-3m", "property": "electron–phonon coupling and superconductivity", "method": {"name": "An attempt at harmonic phonons and their coupling to the electrons by linear response in r²SCAN, without spin–orbit coupling", "program": "dft", "known_error": "In our tests, several metals that have been made had an imaginary phonon in PBEsol, and of the 48 that didn't, three had one in r²SCAN."}, "values": {"electron_phonon_coupling_lambda": null, "superconducting_temperature_K": null}, "structure": {"cell": {"a": 6.893}, "sites": [["Y", "4a", 0, 0, 0], ["Pd", "8c", 0.25, 0.25, 0.25], ["Bi", "4b", 0.5, 0.5, 0.5]], "relaxed_in": "r²SCAN", "starting_structure": "a calculated one from the Materials Project"}, "ground_state": {"method": "r²SCAN", "program": "dft", "energy_above_hull_meV_per_atom": 107, "magnetic_order": "none"}, "notes_on_the_results": {"notes": ["No value is given. In r²SCAN it has an imaginary harmonic phonon, of 3.7i meV at q = (1, 0, 0) in the reciprocal axes of the cell that is given. The crystal may distort, or be held by its atoms' own motion, or the functional may be wrong. A mode this small can also come from too few k-points. Over the two modes of that frequency, Pd has 85% of the atoms' mean square displacement. Of the mean square motion between Pd and its nearest neighbours (Y and Bi), 10% is along the bonds and the rest across them. Spin–orbit coupling is left out, which may matter with Bi."]}, "run_times": {"this_property": ["r²SCAN single point (4 atoms, 5×5×5 k-mesh): 5 s on 4 vCPUs (Intel Xeon).", "r²SCAN relaxation, 2 runs (4 atoms, 4 steps): 8 s (8×8×8 k-mesh) and 18 s (14×14×14 k-mesh) on 4 vCPUs (Intel Xeon).", "r²SCAN DFPT electron–phonon coupling with its ground state, Boltzmann resistivity and Eliashberg equations, stopped early after an imaginary phonon (4 atoms, 432 k-points, 16-point q-mesh): 93 s on 16 vCPUs (Intel Xeon).", "Together these used 27 vCPU-minutes."]}}